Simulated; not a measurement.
{"formula": "BaPdPtGa5", "space_group": "Imm2", "property": "Bader charges", "method": {"name": "r²SCAN, with Bader's analysis of the density", "program": "our DFT code", "known_error": "In our tests on over 100 crystals, our DFT code's and VASP's mean charges of an element differed by 0.01 e in the median, and by about 0.3 e at most, in perchlorates, where our DFT code's match a calculation with all the electrons."}, "notes": ["Sites are numbered by element in the order of the structure's list, and are given only where an element's atoms differ by 0.05 e or more.", "A Bader charge is not an oxidation state: in a salt it's usually smaller, and in an alloy it also counts how the atoms share the space.", "Our own script averages the atoms' charges, and gives any maximum of the density on a bond between two like atoms of a non-metal or metalloid to those atoms.", "Electrons between the atoms, as in an electride, count as an atom's unless the density has a maximum there.", "The values leave out spin–orbit coupling."], "values": {"mean_charges_e": {"Ba": 1.26, "Pd": -0.98, "Pt": -1.41, "Ga": 0.23}, "charges_of_unlike_sites_e": {"Ga1": 0.31, "Ga2": 0.23, "Ga3": 0.18}, "mean_basin_volumes_Å3": {"Ba": 25.6, "Pd": 21.3, "Pt": 24.5, "Ga": 17.4}}, "structure": {"cell": {"a": 4.239, "b": 7.22, "c": 10.362}, "sites": [["Ba", "2a", 0, 0, 0], ["Pd", "2b", 0, 0.5, 0.2316], ["Pt", "2b", 0, 0.5, 0.7701], ["Ga", "2b", 0, 0.5, 0.0023], ["Ga", "4d", 0, 0.1909, 0.3441], ["Ga", "4d", 0, 0.1906, 0.6527]], "relaxed_in": "r²SCAN", "starting_structure": "a calculated one from the Open Quantum Materials Database"}, "ground_state": {"method": "r²SCAN", "program": "our DFT code", "energy_above_hull_meV_per_atom": 26, "magnetic_order": "none"}, "run_times": {"this_property": ["Our DFT code, r²SCAN single point with Bader charges (8 atoms, 576 k-points): 43 s on 4 vCPUs (AMD EPYC)."]}}